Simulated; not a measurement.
{"formula": "YbPd2Ge2", "space_group": "I4/mmm", "property": "surface energy and work function", "of": {"face": "(1 0 1)", "termination": "half a plane of Yb, with Pd at 0.98 Å beneath it as cut"}, "method": {"name": "r²SCAN on a slab", "program": "dft", "known_error": "In our r²SCAN tests, work functions were 0.2 eV too low on average and up to 0.7 (37 faces of 16 crystals), and five elements' mean surface energies within 21% of measurement; compounds' are untested."}, "notes": ["The surface stress is rough: in our test on one face of a metal, it went from 0.8 to 1.9 N/m with the mesh and the thickness.", "The cut leaves half of one plane on each side, and a face that ends in a whole plane can have very different values.", "The cut breaks 17.1 Yb–Ge (3.24 Å), 17.1 Yb–Pd (3.31 Å), 8.5 Pd–Ge (2.50 Å) and 8.5 Pd–Pd (3.00 Å) bonds per nm², for the two new faces together.", "The slab is bare and stoichiometric. A learned potential (PET-OMat) chose its cut and starting positions, from which r²SCAN relaxed it. A reconstruction may have been missed, and no other thickness was tried.", "The values leave out spin–orbit coupling.", "The remaining notes are on the crystal's structure and ground state.", "r²SCAN binds trivalent Yb too weakly, by about 0.6 eV for each Yb atom beyond its usual error, and divalent YbCl₂ by 0.4, in our tests against measurement. It also puts Yb's filled 4f levels too high, which narrows the gap of a compound of divalent Yb or closes it."], "caution": "The crystal's structure or ground state is in some doubt; see the notes after the results.", "values": {"surface_energy_J_per_m2": 1.17, "work_function_eV": 3.53, "tensile_surface_stress_averaged_over_directions_N_per_m": 0.6, "outer_atoms_move_out_from_slab_middle_A": {"Yb": -0.41}}, "structure": {"cell": {"a": 4.245, "c": 10.173}, "sites": [["Yb", "2a", 0, 0, 0], ["Pd", "4d", 0, 0.5, 0.25], ["Ge", "4e", 0, 0, 0.3796]], "relaxed_in": "r²SCAN", "starting_structure": "a calculated one from the Materials Project", "slab": {"atoms": 40, "thickness_A": 15.7, "surface_cell": {"a": 4.24, "b": 11.02, "gamma": 90.0}}}, "ground_state": {"method": "r²SCAN", "program": "dft", "energy_above_hull_meV_per_atom": 0, "magnetic_order": "none"}, "notes_on_the_results": {"notes": ["Another cut of this face gives 1.18 J/m², as the mean of its two sides.", "The remaining notes are on the crystal's structure and ground state.", "Spin–orbit coupling takes the ground state's density of states at the Fermi level from 0.83 to 1.36 per eV per atom. So large a change may come from a sharp peak, and is then unreliable."]}, "run_times": {"this_property": ["The learned potential PET-OMat, first guess at the structure, which DFT may not use (5 atoms): 9 s on 4 vCPUs (AMD EPYC).", "The learned potential PET-OMat, screening and relaxations of candidate slabs, 3 runs (at most 112 atoms): from 38 s (1 face) to 3.4 min (13 faces) on 16 vCPUs (AMD EPYC), summing to 4.8 min.", "r²SCAN relaxation in a fixed cell, 5 runs (cell with vacuum, 5 steps): from 20 s (15 atoms, 81 k-points) to 88 s (40 atoms, 36 k-points) on 16 vCPUs (AMD EPYC), summing to 4.8 min.", "r²SCAN single point, 6 runs: from 21 s (10 atoms, 1,053 k-points) to 94 s (30 atoms, 91 k-points, cell with vacuum) on 16 vCPUs (AMD EPYC), summing to 5.2 min.", "r²SCAN single point, 4 runs: from 21 s (5 atoms, 13×13×13 k-mesh) to 84 s (5 atoms, 2,275 k-points) on 4 vCPUs (AMD EPYC), summing to 3.6 min.", "Together these used 4.2 vCPU-hours.", "These runs were for 5 cuts of its faces together."]}}